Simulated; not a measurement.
{"formula": "Bi2ZnZrO6", "space_group": "R3", "property": "refractive index and optical absorption", "method": {"name": "r²SCAN by independent particles, moved to HSE06's gap, without excitons, local fields, phonons or spin–orbit coupling", "program": "dft", "known_error": "In our tests on 54 crystals with direct gaps over 1.2 eV, it missed the refractive index measured below the gap by 3% on average, while Abbe numbers were about a quarter too high, and absorption near the edge was often only half the measured."}, "notes": ["The onsets share the error of HSE06's gap. In our tests on 56 compounds of Tl, Pb or Bi, HSE06 without spin–orbit coupling missed the measured gap by 0.5 eV on average, and was usually too wide.", "Coordinates of k are in the reciprocal axes of the conventional cell.", "The remaining notes are on the crystal's structure and ground state.", "With spin–orbit coupling a gap in r²SCAN is usually too narrow, so it needn't be nearer the real one than the gap without."], "caution": "Some of these results are doubtful; see the notes after them.", "values": {"refractive_index_at_long_wavelengths": 2.29, "electronic_permittivity": 5.25, "refractive_index_at_589_nm": 2.37, "refractive_index_at_589_nm_by_polarisation": {"across c": 2.4, "along c": 2.32}, "birefringence_at_long_wavelengths": 0.063, "birefringence_at_589_nm": 0.077, "abbe_number": 22, "onset_of_direct_absorption_at_1_per_μm_eV": 4.39, "onset_above_band_gap_eV": 0.13, "onset_of_direct_absorption_at_10_per_μm_eV": 4.47, "direct_absorption_at_589_nm_per_μm": 0, "efficiency_of_an_ideal_solar_cell_0.5_μm_thick_by_direct_absorption_percent": 0.0}, "structure": {"cell": {"a": 5.761, "c": 14.417}, "sites": [["Bi", "3a", 0, 0, 0], ["Bi", "3a", 0, 0, 0.4999], ["Zn", "3a", 0, 0, 0.2215], ["Zr", "3a", 0, 0, 0.7154], ["O", "9b", 0.0991, 0.3549, 0.7763], ["O", "9b", 0.0974, 0.7345, 0.2766]], "relaxed_in": "r²SCAN", "starting_structure": "a calculated one from the Alexandria database"}, "ground_state": {"method": "r²SCAN", "program": "dft", "energy_above_hull_meV_per_atom": 74, "magnetic_order": "none"}, "notes_on_the_results": {"notes": ["Every transition is moved up by 0.70 eV, which makes the least direct gap 4.39 eV, as in HSE06. The band gap in HSE06 is 4.26 eV, and without phonons nothing is absorbed between the two.", "The transition across r²SCAN's least direct gap, at the zone-boundary point k = (0, 0.5, 1), is allowed: its Kane energy 2|p|²/m is 1.82 eV, as a mean over polarisations (2.1 across c and 1.2 along c).", "Up to 11 eV, the mean ε₂, smoothed by 0.1 eV, has a peak of 8.7 at 6.5 eV.", "Spin–orbit coupling, which is left out, narrows the least direct gap by 0.45 eV, and may move the onsets by as much.", "The remaining notes are on the crystal's structure and ground state.", "Without spin–orbit coupling, a wide gap in r²SCAN of an oxide of Bi is typically within about 10% of the measured edge of absorption."]}, "run_times": {"this_property": ["HSE06 single point with band energies (10 atoms, 50 k-points, bands at 3 k-points): 19 s on 16 vCPUs (AMD EPYC).", "r²SCAN single point with independent-particle optics (10 atoms, 5×5×5 k-mesh, 81 bands, k·p interpolation between the k-points): 36 s on 4 vCPUs (AMD EPYC).", "r²SCAN single point with independent-particle optics (10 atoms, 5×5×5 k-mesh, 1 k-point for the optics, 23 empty bands): 14 s on 4 vCPUs (AMD EPYC).", "Together these used 8.4 vCPU-minutes."]}}